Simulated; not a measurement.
{"formula": "Ca2TiIr3Ge4", "space_group": "P-4m2", "property": "orbital make-up of the electronic states", "method": {"name": "r²SCAN, with Löwdin's projections of the states", "program": "our DFT code", "known_error": "In our tests on 61 crystals, our DFT code and VASP agreed within 0.05 eV on a centre and 1 point on a share nine times in ten, but another choice of orbitals often changes a share by 10 to 60% of itself, and typically moves a centre by 0.1 eV, or by 0.3 for an early metal's d and 0.7 for a metal's p."}, "notes": ["Our DFT code projects the states on free atoms' orbitals, made orthogonal by Löwdin's method, and our own script averages over energy, so counts and shares are approximate.", "A shell's centre is the mean energy of the middle 80% of its filled states, over all its element's atoms, and its marks are the means around their 10% and 90% points. Its count includes its share of the bonds, so a formally empty shell has one too.", "Energies are from the Fermi level, and states are counted down to −12 eV, or −17 for Ti 3d, Ge 4s and Ge 4p. A shell may have gaps between its marks, so its centre is a mean and needn't be a level. Weight in a distant band can pull a mark far out, and the centre too.", "Densities of states are of both spins, and are converged to about 5%, except beside narrow peaks and in dips. Those at the Fermi level are averaged over about 0.1 eV, so beside a steep edge they take in its tail.", "The rest of the states lies in shells that aren't named, such as most elements' outer s, or in no orbital, as between the atoms. Most metals' empty p shells aren't projected on, so their neighbours' counts and shares take in part of that weight.", "The empty d shell of Ca is projected on for the shares, and not for the counts.", "The d shell of Ca is wide enough to take in part of the neighbours' states, so its weight at the Fermi level can be too high.", "These states are calculated without spin–orbit coupling, which would split Ir 5d."], "structure": {"cell": {"a": 4.116, "c": 10.837}, "sites": [["Ca", "2g", 0, 0.5, 0.2514], ["Ti", "1a", 0, 0, 0], ["Ir", "1b", 0.5, 0.5, 0], ["Ir", "2g", 0, 0.5, 0.6249], ["Ge", "1c", 0.5, 0.5, 0.5], ["Ge", "1d", 0, 0, 0.5], ["Ge", "2g", 0, 0.5, 0.8561]], "relaxed_in": "r²SCAN", "starting_structure": "a calculated one from the Alexandria database"}, "values": {"filled_shells": {"Ti 3d": {"electrons_per_atom": 2.9, "centre_eV": -1.69, "lower_mark_eV": -5.1, "upper_mark_eV": -0.3}, "Ir 5d": {"electrons_per_atom": 8.2, "centre_eV": -2.99, "lower_mark_eV": -5.2, "upper_mark_eV": -1.2}, "Ge 4s": {"electrons_per_atom": 1.5, "centre_eV": -9.24, "lower_mark_eV": -11.3, "upper_mark_eV": -4.3}, "Ge 4p": {"electrons_per_atom": 3.0, "centre_eV": -3.58, "lower_mark_eV": -6.5, "upper_mark_eV": -0.8}}, "states_at_the_fermi_level_per_eV_per_atom": 0.57, "mean_states_per_eV_per_atom_in_ranges_from_the_fermi_level": {"−1.5 to 0 eV": 0.58, "−0.3 to 0 eV": 0.54, "0 to 0.3 eV": 0.63, "0 to 1.5 eV": 0.54}, "shares_at_the_fermi_level_percent": {"Ir 5d": 33, "Ge 4p": 25, "Ti 3d": 21, "Ca 3d": 9, "Ge 4s": 4, "the rest": 8}, "states_at_the_fermi_level_per_eV_per_atom_of_its_element": {"Ca 3d": 0.26, "Ti 3d": 1.16, "Ir 5d": 0.62, "Ge 4s": 0.051, "Ge 4p": 0.36}}, "ground_state": {"method": "r²SCAN", "program": "our DFT code", "energy_above_hull_meV_per_atom": 97, "magnetic_order": "none"}, "notes_on_the_results": {"notes": ["Within 1.5 eV of the Fermi level the density of states, per eV and atom and averaged over about 0.1 eV, is highest (0.79) at +1.10 eV. Within 1.5 eV of the Fermi level it is lowest (0.39) at +0.65 eV."]}, "run_times": {"this_property": ["Our DFT code, r²SCAN single point with density of states, 2 runs (10 atoms, 324 k-points, 1,536-point k-mesh for the density of states): 26 to 41 s each on 16 vCPUs.", "Of these, the runs added for the analysis of the shells (methods run: r²SCAN) used 6.9 vCPU-minutes.", "Of these, the runs added for the analysis of the Fermi level (methods run: r²SCAN) used 11 vCPU-minutes.", "A calculation may also rest on runs that weren't added for it."]}}